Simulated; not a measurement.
{"formula": "MgTiTeO6", "space_group": "P-31c", "property": "effective masses", "method": {"name": "r²SCAN without spin–orbit coupling or phonons, as the bare bands' conductivity masses, averaged over each edge's carriers at 300 K", "program": "The DFT code and BoltzTraP2 26.3.1", "known_error": "We have no test on bands as narrow as its holes', whose masses depend strongly on the functional, and whose real carriers often hop as small polarons, while in our tests the electrons' masses of 12 semiconductors were 8% off HSE06's."}, "notes": ["A carrier's mass is the harmonic mean over directions.", "The distance to the next band is the least at one k-point, among the states within 0.1 eV of the edge.", "Coordinates of k are in the reciprocal axes of the conventional cell.", "The remaining notes are on the crystal's structure and ground state.", "In a wide-gap oxide of Ti, V, Nb, Ta, Mo or W, the gap in r²SCAN is typically 0 to 15% below the measured edge of absorption, by our tests."], "caution": "The crystal's structure or ground state is in some doubt; see the notes after the results.", "values": {"electron_mass_mₑ": 1.2, "electron_masses_by_direction_mₑ": {"in the ab plane": 0.88, "along c": 4.0}, "electron_density_of_states_mass_mₑ": 1.4, "effective_density_of_conduction_states_at_300_K_per_cm3": 4e+19, "conduction_bottom_at": "Γ", "distance_to_the_next_conduction_band_eV": 0.03, "hole_mass_mₑ": 5.0, "hole_masses_by_direction_mₑ": {"in the ab plane": 7.9, "along c": 2.9}, "hole_density_of_states_mass_mₑ": 20, "effective_density_of_valence_states_at_300_K_per_cm3": 2.2e+21, "valence_top_at": "near k = (0.27, 0, 0)", "distance_to_the_next_valence_band_eV": 0.0}, "structure": {"cell": {"a": 5.071, "c": 9.041}, "sites": [["Mg", "2b", 0, 0, 0], ["Ti", "2c", "1/3", "2/3", 0.25], ["Te", "2d", "2/3", "1/3", 0.25], ["O", "12i", 0.0061, 0.3578, 0.6343]], "relaxed_in": "r²SCAN", "starting_structure": "a calculated one from the Alexandria database"}, "ground_state": {"method": "r²SCAN", "program": "dft", "energy_above_hull_meV_per_atom": 54, "magnetic_order": "none"}, "notes_on_the_results": {"notes": ["The remaining notes are on the crystal's structure and ground state.", "The crystal lies 54 meV per atom above another structure of this formula, one from our own calculations in space group P4_2nm."]}, "run_times": {"this_property": ["r²SCAN single point with band energies, 3 runs (18 atoms, 48 k-points): from 6 s (bands at 1 k-point) to 12 s (bands at 40 k-points) on 4 vCPUs (AMD EPYC), summing to 27 s.", "r²SCAN single point with band energies, 4 runs (18 atoms, 48 k-points): from 14 s (bands at 320 k-points) to 19 s (bands at 257 k-points) on 16 vCPUs (AMD EPYC), summing to 66 s.", "BoltzTraP2, band interpolation and Boltzmann transport (18 atoms, 7 bands, 557 irreducible k-points): 30 s on 4 vCPUs (AMD EPYC).", "Together these used 21 vCPU-minutes."]}}